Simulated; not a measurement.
{"formula": "WCr4Ir", "space_group": "F-43m", "property": "orbital make-up of the electronic states", "method": {"name": "r²SCAN, with Löwdin's projections of the states", "program": "our DFT code", "known_error": "In our tests on 61 crystals, our DFT code and VASP agreed within 0.05 eV on a centre and 1 point on a share nine times in ten, but another choice of orbitals often changes a share by 10 to 60% of itself, and typically moves a centre by 0.1 eV, or by 0.3 for an early metal's d and 0.7 for a metal's p."}, "notes": ["Our DFT code projects the states on free atoms' orbitals, made orthogonal by Löwdin's method, and our own script averages over energy, so counts and shares are approximate.", "A shell's centre is the mean energy of the middle 80% of its filled states, over all its element's atoms, and its marks are the means around their 10% and 90% points. Its count includes its share of the bonds, so a formally empty shell has one too.", "Energies are from the Fermi level, and states are counted down to −12 eV, or −17 for W 5d and Cr 3d. A shell may have gaps between its marks, so its centre is a mean and needn't be a level. Weight in a distant band can pull a mark far out, and the centre too.", "Densities of states are of both spins, and are converged to about 5%, except beside narrow peaks and in dips. Those at the Fermi level are averaged over about 0.1 eV, so beside a steep edge they take in its tail.", "The rest of the states lies in shells that aren't named, such as most elements' outer s, or in no orbital, as between the atoms. Most metals' empty p shells aren't projected on, so their neighbours' counts and shares take in part of that weight.", "These states are calculated without spin–orbit coupling, which would split Ir 5d and W 5d.", "The remaining notes are on the crystal's structure and ground state.", "r²SCAN puts the magnetic metals Cr, Fe and Co too low in energy beside many of their compounds, so one that has been made can seem unstable, most of all where that element is among its competing phases."], "caution": "The crystal's structure or ground state is in some doubt; see the notes after the results.", "values": {"filled_shells": {"W 5d": {"electrons_per_atom": 5.0, "centre_eV": -2.68, "lower_mark_eV": -5.2, "upper_mark_eV": -0.5}, "Cr 3d": {"electrons_per_atom": 5.2, "centre_eV": -2.37, "lower_mark_eV": -4.7, "upper_mark_eV": -0.5}, "Ir 5d": {"electrons_per_atom": 7.8, "centre_eV": -3.62, "lower_mark_eV": -5.3, "upper_mark_eV": -0.9}}, "states_at_the_fermi_level_per_eV_per_atom": 0.95, "mean_states_per_eV_per_atom_in_ranges_from_the_fermi_level": {"−1.5 to 0 eV": 0.95, "−0.3 to 0 eV": 0.71, "0 to 0.3 eV": 0.92, "0 to 1.5 eV": 1.12}, "shares_at_the_fermi_level_percent": {"Cr 3d": 67, "W 5d": 19, "Ir 5d": 11, "the rest": 4}, "states_at_the_fermi_level_per_eV_per_atom_of_its_element": {"W 5d": 1.07, "Cr 3d": 0.96, "Ir 5d": 0.62}}, "structure": {"cell": {"a": 6.694}, "sites": [["W", "4a", 0, 0, 0], ["Cr", "16e", 0.6265, 0.6265, 0.6265], ["Ir", "4c", 0.25, 0.25, 0.25]], "relaxed_in": "r²SCAN", "starting_structure": "a calculated one from the Alexandria database"}, "ground_state": {"method": "r²SCAN", "program": "our DFT code", "energy_above_hull_meV_per_atom": 259, "magnetic_order": "antiferromagnetic", "kind_of_order_is_decided_in_this_method": false}, "notes_on_the_results": {"notes": ["Within 1.5 eV of the Fermi level the density of states, per eV and atom and averaged over about 0.1 eV, is highest (2.12) at +1.20 eV. Within 1.5 eV of the Fermi level it is lowest (0.40) at +0.65 eV.", "The remaining notes are on the crystal's structure and ground state.", "The magnetic order is undecided, since the lowest states are too close to rank with confidence. DFT often gives a metal weak moments that the real one lacks, so this one's may not be real.", "In its magnetic order, a distortion strains the crystal by up to 0.3%, which is averaged out in the structure that is given."]}, "run_times": {"this_property": ["Our DFT code, r²SCAN single point with density of states (6 atoms, 11×11×11 k-mesh, 20×20×20 k-mesh for the density of states, spin-polarised): 2.0 min on 16 vCPUs (AMD EPYC)."]}}